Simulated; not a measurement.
{"formula": "BaYCoMnO5", "space_group": "Pm", "property": "surface energy and work function", "of": {"face": "(0 0 1)", "terminations": ["Mn, with 2 O at 0.35 Å beneath it as cut", "O, with Ba at 0.09 Å beneath it as cut"]}, "method": {"name": "r²SCAN on a slab", "program": "dft", "known_error": "In our r²SCAN tests on four faces of Fe and Ni, work functions were 0.25 to 1.0 eV too low, and Fe's mean surface energy matched measurement; other magnets' are untested."}, "notes": ["The slab was started in the crystal's magnetic order, and no other was tried at the face.", "The surface stress is rough: in our test on one face of a metal, it went from 0.8 to 1.9 N/m with the mesh and the thickness.", "The moments are sizes, for each element's outermost atoms, however deep those lie. Each is within a sphere whose radius is about 0.4 of its atom's shortest bond, so a change in that bond at the face changes the value by that alone.", "The cut breaks 26.5 Ba–O (3.09 to 3.12 Å) and 6.6 Mn–O (1.98 Å) bonds per nm², for the two new faces together.", "The slab's two sides differ, so its energy and stress are their means, and any pair of numbers is in the order of the terminations.", "In r²SCAN+U (U = 2.3 eV on Co and 1.7 eV on Mn) the crystal is a metal. Here it's relaxed and cut without the U, which our slabs keep only for closed shells, or for magnets with a clear gap. The slab's d or f electrons may still have settled in other orbitals than the crystal's, which isn't checked directly.", "The slab's atoms weren't shaken in DFT, so any distortion that orders the orbitals at the face may have been missed. In our tests with a U on six faces whose ions have a choice of orbitals, shaking lowered two surface energies, by 12 and 23%.", "The slab is bare and stoichiometric. A learned potential (PET-OMat) chose its cut and starting positions, from which r²SCAN relaxed it, with its middle held. A reconstruction may have been missed, and no other thickness was tried.", "The remaining notes are on the crystal's structure and ground state.", "Without a U, r²SCAN can turn an insulating oxide or halide with moments into a metal.", "r²SCAN can give a metal moments that are too large, or that the real one lacks, and can choose the wrong order.", "r²SCAN puts the magnetic metals Cr, Fe and Co too low in energy beside many of their compounds, so this crystal's energy above the hull may be too high."], "caution": "The crystal's structure or ground state is in some doubt; see the notes after the results.", "values": {"mean_surface_energy_J_per_m2": 0.93, "work_function_eV": [3.21, 2.38], "mean_tensile_surface_stress_averaged_over_directions_N_per_m": 1.6, "outer_atoms_move_out_from_slab_middle_A": [{"Mn": -0.1}, {"O": -0.01}], "moment_within_spheres_of_topmost_atoms_μB": [{"Mn": 3.56, "Co": 2.14}, {"Mn": 3.38, "Co": 2.15}], "their_moment_within_spheres_in_the_crystal_μB": [{"Mn": 3.39, "Co": 2.17}, {"Mn": 3.39, "Co": 2.17}]}, "structure": {"cell": {"a": 3.906, "b": 3.865, "c": 7.52, "beta": 90.08}, "sites": [["Ba", "1a", 0, 0, 0], ["Y", "1a", 0.0063, 0, 0.4844], ["Co", "1b", 0.5018, 0.5, 0.2568], ["Mn", "1b", 0.5052, 0.5, 0.7246], ["O", "1a", 0.5053, 0, 0.6794], ["O", "1a", 0.5061, 0, 0.307], ["O", "1b", 0.0055, 0.5, 0.6771], ["O", "1b", 0.0108, 0.5, 0.2987], ["O", "1b", 0.5104, 0.5, 0.9878]], "relaxed_in": "r²SCAN", "starting_structure": "a calculated one from the Materials Project", "slab": {"atoms": 36, "thickness_A": 15.0, "surface_cell": {"a": 3.86, "b": 7.81, "gamma": 90.0}}}, "ground_state": {"method": "r²SCAN", "program": "dft", "energy_above_hull_meV_per_atom": 70, "magnetic_order": "ferrimagnetic", "kind_of_order_is_decided_in_this_method": false}, "notes_on_the_results": {"notes": ["Another cut of this face gives 0.86 J/m², as the mean of its two sides.", "The remaining notes are on the crystal's structure and ground state.", "The crystal's structure is within 0.1 Å of space group P4mm.", "The crystal's relaxation began in space group Pm with 18 atoms in the primitive cell, and ended within 0.03 Å of a smaller cell in that group.", "Another structure of this formula, one from the Materials Project in space group P4/nmm, lies 26 meV per atom below the crystal.", "The magnetic order is undecided, since the lowest states are too close to rank with confidence."]}, "run_times": {"this_property": ["The learned potential PET-OMat, first guess at the structure, which DFT may not use (18 atoms): 7 s on 4 vCPUs (Intel Xeon).", "The learned potential PET-OMat, screening and relaxations of candidate slabs, 4 runs: from 38 s (at most 96 atoms, 1 face) to 3.7 min (at most 96 atoms, 12 faces) on 16 vCPUs (AMD EPYC), summing to 7.3 min.", "r²SCAN relaxation in a fixed cell, 5 runs (spin-polarised, cell with vacuum): from 99 s (36 atoms, 50 k-points, 5 steps) to 13 min (54 atoms, 25 k-points, 7 steps) on 16 vCPUs, summing to 26 min.", "r²SCAN single point, 8 runs (spin-polarised): from 74 s (36 atoms, 98 k-points, cell with vacuum) to 8.1 min (54 atoms, 49 k-points, cell with vacuum) on 16 vCPUs, summing to 33 min.", "Together these used 18 vCPU-hours.", "These runs were for 5 cuts of its faces together."]}}